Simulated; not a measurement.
{"formula": "EuH2", "space_group": "Pnma", "property": "orbital make-up of the electronic states", "method": {"name": "r²SCAN, with Löwdin's projections of the states", "program": "our DFT code", "known_error": "In our tests on 61 crystals, our DFT code and VASP agreed within 0.05 eV on a centre and 1 point on a share nine times in ten, but another choice of orbitals often changes a share by 10 to 60% of itself, and typically moves a centre by 0.1 eV, or by 0.3 for an early metal's d and 0.7 for a metal's p."}, "notes": ["Our DFT code projects the states on free atoms' orbitals, made orthogonal by Löwdin's method, and our own script averages over energy, so counts and shares are approximate.", "A shell's centre is the mean energy of the middle 80% of its filled states, over all its element's atoms, and its marks are the means around their 10% and 90% points. Its count includes its share of the bonds, so a formally empty shell has one too.", "Energies are from the valence-band top, and states are counted down to −12 eV, or −17 for Eu 5d. A shell may have gaps between its marks, so its centre is a mean and needn't be a level. Weight in a distant band can pull a mark far out, and the centre too.", "The shares of the highest filled and the lowest empty state are means over any states that are degenerate with them. Those within 0.3 eV can differ, since a flatter band nearby can outweigh that state.", "The rest of the states lies in shells that aren't named, such as most elements' outer s, or in no orbital, as between the atoms. Most metals' empty p shells aren't projected on, so their neighbours' counts and shares take in part of that weight.", "The d shell of Eu is wide enough to take in part of the neighbours' states, so its weight in the filled states can be too high.", "These states are calculated without spin–orbit coupling, which would split Eu 4f.", "The remaining notes are on the crystal's structure and ground state.", "r²SCAN can make the volume of a compound of divalent Eu 5% too small.", "r²SCAN puts europium's filled 4f states too high, so the real gap may be much wider than r²SCAN's.", "r²SCAN can choose the wrong magnetic order, or give one to a crystal that really has none."], "caution": "The crystal's structure or ground state is in some doubt; see the notes after the results.", "structure": {"cell": {"a": 6.109, "b": 3.709, "c": 7.076}, "sites": [["Eu", "4c", 0.2418, 0.25, 0.115], ["H", "4c", 0.3568, 0.25, 0.4309], ["H", "4c", 0.4687, 0.25, 0.82]], "relaxed_in": "r²SCAN", "starting_structure": "a measured one, of the deuterated compound, from the Crystallography Open Database"}, "values": {"filled_shells": {"Eu 5d": {"electrons_per_atom": 1.4, "centre_eV": -4.03, "lower_mark_eV": -4.9, "upper_mark_eV": -1.6}, "Eu 4f": {"electrons_per_atom": 6.9, "centre_eV": -0.2, "lower_mark_eV": -0.3, "upper_mark_eV": -0.1}, "H 1s": {"electrons_per_atom": 1.1, "centre_eV": -4.18, "lower_mark_eV": -5.4, "upper_mark_eV": -3.5}}, "shares_within_0.3_eV_of_the_valence_band_top_percent": {"Eu 4f": 98, "Eu 5d": 1}, "shares_within_0.3_eV_of_the_conduction_band_bottom_percent": {"Eu 5d": 66, "Eu 4f": 26, "H 1s": 2, "the rest": 6}, "shares_of_the_highest_filled_state_percent": {"Eu 4f": 92, "Eu 5d": 5, "H 1s": 2}, "shares_of_the_lowest_empty_state_percent": {"Eu 5d": 54, "Eu 4f": 38, "H 1s": 1, "the rest": 7}, "other_spins_edge_below_the_valence_band_top_eV": 2.86, "other_spins_edge_above_the_conduction_band_bottom_eV": 0.48, "top_and_bottom_have_opposite_spins": false}, "ground_state": {"method": "r²SCAN", "program": "our DFT code", "energy_above_hull_meV_per_atom": 0, "magnetic_order": "ferromagnetic"}, "notes_on_the_results": {"notes": ["The remaining notes are on the crystal's structure and ground state.", "Its volume ends 6% smaller than in the measured structure from which it began, which is beyond the usual error.", "Learned potentials relaxed some other structures of this formula and put them higher, and DFT didn't calculate them, so one may still be lower."]}, "run_times": {"this_property": ["Our DFT code, r²SCAN single point with density of states (12 atoms, 160 k-points, 1,080-point k-mesh for the density of states, spin-polarised): 30 s on 16 vCPUs (AMD EPYC)."]}}